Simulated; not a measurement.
{"what": "The passage of one Zr atom through monolayer 1H-MoS₂ with Re in place of one Mo.", "series": ["Metals through monolayer 1H-MoS₂ with Re in place of one Mo (the metal changes)", "Zr through openings in monolayer 1H-MoS₂ (the opening changes)"], "method": "Plane-wave PAW DFT in our DFT code, with a smooth cutoff about 450 eV, Gaussian smearing of 0.01 eV, a dipole correction and a search for lower electronic states at each minimum and top. Structures, and every value that names no other method, are from r²SCAN+rVV10 on Γ alone, at its own lattice constant. The values of HSE06+rVV10, rev-vdW-DF2, RPBE are single points at those structures, and not their own minima or saddles. HSE06's rVV10 has our DFT code's own fitted damping. RPBE has no dispersion. Each value under energies includes the change that r²SCAN+rVV10 gave on a Γ-centred 3×3 k-mesh. The periodic cell is neutral, with one guest, and the sheet free-standing, with no substrate, metal film or field. Energies are static, with no zero-point or thermal terms, and with collinear spin and no spin–orbit coupling.", "search": "The learned potential PET-MAD-S 1.6 proposed the structures: it dropped the atom on up to ten spots of each face (or of one, where they're alike) and put it at 16 random places in the sheet, all within 2.4 Å of the defect's middle, and relaxed 11 ways through, of which 2 had their minima relaxed in DFT. The minima and tops given here were then relaxed in r²SCAN+rVV10, with every atom free and the cell fixed, the tops by a climbing elastic band. The atom was also dropped into the widest channel in r²SCAN+rVV10 itself. The path is the lowest over all those hops, which may be joined through copies by symmetry. Hops that looked far lower than the highest weren't climbed. No path was tried on which the atom stays behind in place of one of the sheet's, so a lower route may exist.", "lab_check": "The barriers are unchecked, as we found no measured one for a metal's passage through a known opening. Against related measurements, mostly on supported sheets or bulk crystals, r²SCAN+rVV10 missed two of our marks. Taking a top under the free atom's energy plus 0.3 eV as passable, it gave 4 of 5 reported outcomes (3 of them inferred with DFT's help), but not the only one that was blocked, Au at bilayer silica. For K on graphene it gave a binding 46% (0.46 eV) stronger, and a height just over 7% lower, than those on graphite, against marks of 25% and 7%. It met our marks on 6 bond lengths in graphene's holes (1.2% off on average; 4 are EXAFS fits of N-doped carbon powders) and on adatoms' sites and magnetism (5 of 6 right, but not Co's site).", "known_errors": "The search can miss a lower path or minimum. A second one, with other random starts and twice the effort, moved 5 of 58 random cases' barriers by over 0.1 eV: one down by 0.4 eV (53%), and four up by 8 to 14%. Another learned potential led DFT to a barrier over 0.1 eV lower in 2 of 27 (by 4 to 5%), and to such a deeper minimum in 1 of 28 (by 7% of its binding). Cells about twice as large moved 10 barriers by 0.05 eV on average (1.5% of their mean, but 45% of the smallest), and their binding energies by up to 7%, though the cases that depend most on the k-mesh weren't among them. In 4 cases VASP, on the same structures, differed by up to 0.02 eV in the barrier (at most 8%) and up to 0.13 eV in the binding energy (29% of that one).", "definitions": "A minimum counts if the guest has pulled none of the sheet's atoms from its place and lies within 3.2 Å of the defect's axis, or else only where no other was found. A landing is the lowest such one that an atom dropped from that side relaxed into, which can lie within the sheet, or at which the proposed paths stopped at over 2.1 Å from the middle on that side, if the way from there has the same top. A barrier is the path's top over that landing, so it leaves out the energy to get away again afterwards. The binding energy is the free atom's and the empty sheet's, less that of the deepest minimum that counts, which needn't lie on the path. A height is over the sheet's middle plane, as that lies about the atom. The solid metal is hcp Zr.", "empty_sheet": {"cell": "Mo26S54Re1", "unstrained_lattice_constant_A": 3.172, "faces_are_alike": true, "widest_straight_channel_radius_to_the_nuclei_A": 1.83, "cell_moment_muB": {"r²SCAN+rVV10": 1.0, "HSE06+rVV10": 1.0, "rev-vdW-DF2": 1.0, "RPBE": 1.0}, "about_the_moments": "On the finer k-mesh r²SCAN+rVV10 gives the cell 0.78 μB, so these moments, and the splitting of any levels, come partly from the coarser one.", "highest_filled_and_lowest_empty_level_from_the_upper_vacuum_eV": {"r²SCAN+rVV10": [-4.59, -4.41], "HSE06+rVV10": [-4.72, -4.29]}, "about": "This is the lowest form that was found from starts near the plain cut. One whose atoms have hopped to other sites could be lower.", "largest_move_as_the_opening_relaxed_A": 0.03}, "free_atom_moment_muB": {"r²SCAN+rVV10": 4.0, "HSE06+rVV10": 4.0, "rev-vdW-DF2": 2.0, "RPBE": 2.0}, "energies": {"barrier_from_above_eV": {"r²SCAN+rVV10": 2.01, "HSE06+rVV10": 1.47, "rev-vdW-DF2": 2.05, "RPBE": 2.28}, "binding_energy_eV": {"HSE06+rVV10": 3.9, "rev-vdW-DF2": 4.0, "RPBE": 3.16}, "top_over_the_free_atom_eV": {"r²SCAN+rVV10": -1.6, "HSE06+rVV10": -2.43, "rev-vdW-DF2": -1.95, "RPBE": -0.87}, "top_over_the_solid_metal_eV": {"r²SCAN+rVV10": 4.36}, "deepest_minimum_over_an_adatom_on_the_perfect_sheet_eV": {"HSE06+rVV10": -0.77, "rev-vdW-DF2": -0.59, "RPBE": -0.64}, "top_over_an_adatom_on_the_perfect_sheet_eV": {"r²SCAN+rVV10": 1.36, "HSE06+rVV10": 0.69, "rev-vdW-DF2": 1.45, "RPBE": 1.65}}, "rates": {"about": "log₁₀ of the passages a second of an atom at the upper landing, by Arrhenius's law with an assumed, and not calculated, attempt frequency of 10¹³ per second. It leaves out getting away on the far side, and the atom's leaving by easier ways.", "at_100_C": {"r²SCAN+rVV10": -14.1, "HSE06+rVV10": -6.9, "rev-vdW-DF2": -14.7, "RPBE": -17.8, "spread_in_decades": 10.9}, "at_400_C": {"r²SCAN+rVV10": -2.0, "HSE06+rVV10": 2.0, "rev-vdW-DF2": -2.3, "RPBE": -4.1, "spread_in_decades": 6.1}}, "landing_from_above": {"height_A": 2.48, "nearest_neighbours_A": {"S": [2.32, 2.4, 2.4], "Re": [2.69]}, "guest_hirshfeld_moment_muB": 0.33, "guest_bader_charge_e": 1.64, "sheet_bonds_opened": ["Re–S from 2.38 to 3.57 Å"], "largest_move_of_a_sheet_atom_A": 0.87, "cell_moment_muB": {"r²SCAN+rVV10": 1.0, "HSE06+rVV10": 1.0, "rev-vdW-DF2": 1.0, "RPBE": 1.0}, "highest_filled_and_lowest_empty_level_from_the_upper_vacuum_eV": {"r²SCAN+rVV10": [-4.44, -4.02], "HSE06+rVV10": [-4.66, -3.87]}}, "top_of_the_path": {"height_A": 0.77, "nearest_neighbours_A": {"S": [2.35, 2.45, 2.56, 2.56], "Re": [2.53], "Mo": [2.9, 2.9, 3.43, 3.43]}, "guest_hirshfeld_moment_muB": 0.06, "guest_bader_charge_e": 1.78, "sheet_bonds_opened": ["Mo–Re from 3.18 to 4.89 Å", "Mo–Re from 3.18 to 4.89 Å", "Re–S from 2.38 to 4.87 Å", "Re–S from 2.38 to 3.72 Å"], "sheet_bonds_made": ["Re–S from 3.99 to 2.42 Å", "Re–S from 3.99 to 2.54 Å"], "largest_move_of_a_sheet_atom_A": 1.63, "cell_moment_muB": {"r²SCAN+rVV10": 1.0, "HSE06+rVV10": 1.0, "rev-vdW-DF2": 1.0, "RPBE": 1.0}, "highest_filled_and_lowest_empty_level_from_the_upper_vacuum_eV": {"r²SCAN+rVV10": [-5.02, -4.71], "HSE06+rVV10": [-5.25, -4.56]}, "energy_of_bending_the_sheet_alone_eV": 7.69}, "lower_minimum_with_an_atom_of_the_sheet_out_of_its_place": {"height_A": 2.32, "from_the_axis_A": 1.65, "nearest_neighbours_A": {"S": [2.23, 2.7, 2.71], "Mo": [2.88, 3.25], "Re": [2.91]}, "sheet_bonds_opened": ["Re–S from 2.38 to 4.74 Å", "Mo–S from 2.41 to 4.87 Å", "Mo–S from 2.41 to 4.30 Å"]}, "path": {"about": "From above to below, in r²SCAN+rVV10, without the finer mesh. Energies count from the landing from above, and the images' include the smearing's entropy.", "steps": [{"minimum_eV": 0.0, "height_A": 2.48, "nearest_neighbours_A": {"S": [2.32, 2.4, 2.4], "Re": [2.69]}}, {"hop": "climbed", "top_eV": 1.99, "images_height_A": [2.48, 2.13, 1.52, 1.3, 0.77, 0.34, 0.08, -0.02], "images_eV": [0.0, 0.42, 0.84, 1.66, 1.99, 1.62, 1.28, 1.25], "images_cell_moment_muB": [1.0, 1.0, 1.0, 1.0, 1.0, 1.0, 1.0, 1.0]}, {"minimum_eV": 1.25, "height_A": -0.02, "nearest_neighbours_A": {"S": [2.4, 2.4, 2.69, 2.74, 2.75, 2.76], "Re": [2.48], "Mo": [2.87, 2.88, 3.26, 3.27]}}, {"hop": "climbed", "top_eV": 1.99, "images_height_A": [-0.02, -0.26, -0.77, -1.16, -1.44, -1.81, -2.26, -2.48], "images_eV": [1.25, 1.51, 1.99, 1.8, 1.04, 0.84, 0.2, 0.0], "images_cell_moment_muB": [1.0, 1.0, 1.0, 1.0, 1.0, 1.0, 1.0, 1.0]}, {"minimum_eV": 0.0, "height_A": -2.48, "nearest_neighbours_A": {"S": [2.32, 2.4, 2.4], "Re": [2.69]}}], "crosses_this_far_from_the_axis_A": 0.6, "higher_paths_tops_eV": [2.08]}, "structures": {"about": "Cartesian positions in Å, from r²SCAN+rVV10, of the guest and of 24 of the sheet's atoms about its way.", "cell": [[14.276, 8.242, 0.0], [-14.276, 8.242, 0.0], [0.0, 0.0, 17.0]], "empty": ["Mo 3.18 0.01 0.00", "S -3.18 1.84 1.56", "S -3.18 1.84 -1.56", "Re 0.00 0.00 0.00", "S 1.57 -0.91 1.54", "S 1.57 -0.91 -1.54", "Mo -1.60 2.75 0.00", "S 0.00 1.81 1.54", "S 0.00 1.81 -1.54", "S -1.59 4.58 1.56", "Mo 1.60 2.75 0.00", "S 3.18 1.84 1.56", "S 3.18 1.84 -1.56", "Mo -1.58 -2.76 0.00", "S 0.00 -3.67 1.56", "S 0.00 -3.67 -1.56", "Mo 1.58 -2.76 0.00", "S -3.17 -3.66 1.56", "S -3.17 -3.66 -1.56", "S -4.76 -0.91 1.56", "S -4.76 -0.91 -1.56", "Mo -3.18 0.01 0.00", "S -1.57 -0.91 1.54", "S -1.57 -0.91 -1.54"], "landing_from_above": ["Zr -0.18 -0.10 2.64", "Mo 3.23 -0.04 -0.04", "S -3.22 1.88 1.64", "S -3.17 1.78 -1.46", "Re 0.37 0.21 0.03", "S 1.81 -1.03 1.68", "S 1.62 -0.99 -1.53", "Mo -1.64 2.80 0.06", "S 0.01 2.08 1.69", "S -0.05 1.90 -1.53", "S -1.60 4.67 1.56", "Mo 1.58 2.82 -0.04", "S 3.19 1.84 1.50", "S 3.16 1.82 -1.59", "Mo -1.61 -2.79 0.18", "S 0.02 -3.73 1.64", "S -0.04 -3.63 -1.46", "Mo 1.61 -2.82 0.06", "S -3.26 -3.78 1.60", "S -3.12 -3.61 -1.49", "S -4.90 -0.94 1.60", "S -4.69 -0.90 -1.49", "Mo -3.22 0.00 0.18", "S -2.14 -1.23 2.11", "S -1.42 -0.82 -1.16"], "top_of_the_path": ["Zr -0.59 -0.34 0.98", "Mo 3.58 -0.25 -0.12", "S -3.23 1.88 1.67", "S -3.19 1.72 -1.41", "Re 1.41 0.82 -0.05", "S 1.81 -0.98 1.63", "S 1.70 -0.99 -1.53", "Mo -1.64 2.79 0.07", "S 0.06 2.05 1.63", "S 0.00 1.97 -1.53", "S -1.58 4.66 1.56", "Mo 1.58 3.23 -0.12", "S 3.10 1.79 1.38", "S 3.13 1.81 -1.63", "Mo -1.74 -2.91 0.25", "S 0.01 -3.74 1.67", "S -0.10 -3.62 -1.41", "Mo 1.60 -2.82 0.07", "S -3.38 -3.86 1.66", "S -3.22 -3.67 -1.47", "S -5.04 -1.00 1.66", "S -4.79 -0.95 -1.47", "Mo -3.39 -0.05 0.25", "S -2.29 -1.33 2.26", "S -1.66 -0.96 -1.13"]}, "run_times": ["relaxation with r²SCAN+rVV10 in our DFT code (3 atoms): 6 s on 8 vCPUs (AMD EPYC).", "starting structures, relaxed by the learned potential PET-MAD-S 1.6 (81 atoms): 41 s on 4 vCPUs (AMD EPYC).", "r²SCAN+rVV10 relaxations in our DFT code, with searches for lower electronic states, 17 runs (81 to 82 atoms): 72 to 1,639 s each on 16 vCPUs (AMD EPYC, Intel Xeon).", "a search for resting places and paths, by the learned potential PET-MAD-S 1.6 (82 atoms): 3,224 s on 8 vCPUs (AMD EPYC).", "r²SCAN+rVV10 climbing elastic band in our DFT code, with a search for lower electronic states at its top, 6 runs (82 atoms): 902 to 2,330 s each on 16 vCPUs (AMD EPYC, AMD EPYC 9755).", "single points in our DFT code, with searches for lower electronic states, by r²SCAN+rVV10, rev-vdW-DF2, RPBE, 4 runs (1 to 82 atoms): 116 to 2,027 s each on 16 vCPUs (AMD EPYC, AMD EPYC 9755, Intel Xeon).", "HSE06+rVV10 single point in our DFT code, started from r²SCAN+rVV10's, with searches for lower electronic states, 2 runs (82 atoms): 40 to 42 s each on one H100.", "single points in our DFT code, with searches for lower electronic states, by r²SCAN+rVV10 (81 atoms): 363 s on 16 vCPUs (Intel Xeon).", "HSE06+rVV10 single point in our DFT code, started from r²SCAN+rVV10's, with searches for lower electronic states, 2 runs (1 to 81 atoms): 15 to 29 s each on one H200.", "r²SCAN+rVV10 single points of the free atom in our DFT code, from 2 starts of its spin, with searches for lower electronic states (1 atoms): 251 s on 8 vCPUs (Intel Xeon).", "rev-vdW-DF2 single points of the free atom in our DFT code, from 2 starts of its spin, with searches for lower electronic states (1 atoms): 97 s on 8 vCPUs (AMD EPYC).", "RPBE single points of the free atom in our DFT code, from 2 starts of its spin, with searches for lower electronic states (1 atoms): 145 s on 8 vCPUs (Intel Xeon).", "HSE06+rVV10 single points of the free atom in our DFT code, from 2 starts of its spin, with searches for lower electronic states (1 atoms): 185 s on 8 vCPUs (AMD EPYC).", "r²SCAN+rVV10 relaxation of the solid metal in our DFT code (2 atoms): 18 s on 8 vCPUs (Intel Xeon)."]}